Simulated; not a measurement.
{"molecule": "ZnCl2(py)", "what": "The cross section and rate for the ionisation of dichloro(pyridine)zinc by electrons, with its polarisability, in the gas", "formula": "C5H5Cl2NZn", "ligands": {"py": "pyridine"}, "about": "Each species is calculated as one molecule in vacuum, in its lowest form found. Molecules are chosen to fill series, and some have never been made.", "series": ["The ions of MCl2(py), in the gas", "The ions of Zn(py)X2, in the gas", "The ions of ZnCl2L (L neutral), in the gas"], "method": {"structure": "The lowest form found of the neutral, a singlet, from starts that the learned potential OrbMol-v2 proposed. It was relaxed in ωB97X-D3(BJ), in PySCF.", "cross_section": "The binary-encounter-Bethe (BEB) model of Kim and Rudd (Phys. Rev. A 50, 3954), a formula with no fitted constant, on the binding and kinetic energies of Hartree–Fock orbitals from PySCF 2.15.1. Those are in def2-TZVP. The level with the largest share (94%) of the orbital that ωB97X-D3(BJ)'s ion lacks is moved to ωB97M-V's vertical ionisation energy, as is any that lies above that, and the others keep Hartree–Fock's energies, which are often too deep. The rates depend strongly on those levels, so they're rougher than the peak. It's the total over all the ions that a collision gives, but leaves out excitation followed by autoionisation. Orbitals of like energies are listed together. Atoms beyond Ne have that basis uncontracted, and SBKJC core potentials, after Huo and Kim (Chem. Phys. Lett. 319, 576). Ionisation from those cores is left out.", "on_G₀W₀'s_levels": "The same sum, on ωB97X-D3(BJ)'s orbitals in that basis, with their binding energies from PySCF's G₀W₀ (density-fitted, by analytic continuation), and with no level moved. Each estimates a band of the photoelectron spectrum, without spin–orbit coupling, though beyond about 20 eV a real band often breaks up into satellites. Levels that DFT puts deeper than 40 eV only keep DFT's energies, and are marked so. A level's make-up is Löwdin's, in the free atoms' orbitals.", "dipole_and_polarisability": "ωB97M-V without its VV10 term, in PySCF, with all electrons in x2c-TZVPPall and diffuse functions. The polarisability is the electronic part alone, from the dipole in small static fields."}, "checks_against_measurements": ["On 13 measured peak cross sections of main-group molecules (etchants, CO2 and halides of Si, Ga, Ge and Sn), BEB on Hartree–Fock's levels is off by a mean of 1.54 Å² (20.6%), and it misses the limits that were set beforehand (20% in values, 50% in their differences, and 85% of those with the right sign). Its mean signed error is -9.8%, and its largest is 3.71 Å². Its differences between related molecules are 38% off, and 10 of the 11 that are clearly not zero have the right sign. On those 13, BEB on G₀W₀'s levels is off by 22.7%, and misses the limits too. On 7 more (alcohols, oxides of nitrogen and C2H2), which are too few to judge, the two are off by 12.5% and 20.6%, or 16.1% and 19.5% with a rough value for SiMe4.", "The rates, and the cross sections away from the peak, aren't checked.", "On 240 measured photoelectron bands up to 20 eV, of 50 small closed-shell molecules with no metal (matched in order), G₀W₀ is off by a mean of 0.24 eV (1.6%) and at most 1.0 eV, which passes the limit of 3% that was set beforehand. On 58 measured first bands of closed shells, many with heavy atoms, G₀W₀ is off by a mean of 0.15 eV (1.3%) and at most 0.5 eV, which passes the limit of 3% that was set beforehand. Radicals' aren't checked.", "On 16 measured polarisabilities (of hydrides, halides, three metallocenes and OsO4), ωB97M-V is off by a mean of 0.31 Å³ (3.6%), which passes the limit of 6% that was set beforehand, as do its trends. It had no case like this one, so this counts as unchecked."], "doubts": ["Some of these results are doubtful; see the notes after them."], "vertical_ionisation_energy_eV": {"ωB97M-V": 10.41, "PBE0-D3(BJ)": 9.87, "r²SCAN-D4": 9.55, "B2GP-PLYP-D3(BJ)": 10.4}, "Hartree–Fock_orbitals_[binding_eV,kinetic_eV,electrons]": [[10.6, 28.7, 2], [11.3, 27.9, 4, "moved to the ionisation energy"], [11.4, 31.6, 2], [11.6, 24.8, 2], [12.0, 29.7, 2], [12.3, 26.3, 2], [12.6, 39.0, 2], [14.3, 39.1, 2], [15.4, 38.3, 2], [16.3, 30.7, 2], [17.3, 42.3, 2], [17.5, 33.1, 2], [18.8, 36.4, 2], [19.3, 44.3, 2], [20.8, 49.5, 2], [22.1, 286.6, 10], [24.7, 45.7, 4], [27.9, 17.7, 2], [28.2, 22.4, 2], [29.4, 44.0, 2], [30.9, 44.4, 2], [35.9, 49.5, 2], [106.6, 151.0, 6], [158.8, 79.1, 2], [307.6, 435.9, 10], [425.5, 601.9, 2]], "BEB_cross_section_Å²": {"12 eV": 0.685, "15 eV": 3.14, "20 eV": 7.27, "30 eV": 13.4, "50 eV": 18.9, "70 eV": 20.1, "100 eV": 19.8, "200 eV": 16.0, "500 eV": 9.7, "1000 eV": 6.0}, "its_peak": {"eV": 76, "Å²": 20.2}, "BEB_rate_coefficient_for_Maxwellian_electrons_m³_per_s": {"kT = 2 eV": {"value": 4.6e-16, "with_the_methods'_highest_and_lowest_ionisation_energies": [4.6e-16, 6e-16]}, "kT = 3 eV": {"value": 3.9e-15, "with_the_methods'_highest_and_lowest_ionisation_energies": [3.9e-15, 4.7e-15]}, "kT = 5 eV": {"value": 2.6e-14, "with_the_methods'_highest_and_lowest_ionisation_energies": [2.6e-14, 2.9e-14]}, "kT = 10 eV": {"value": 1.4e-13, "with_the_methods'_highest_and_lowest_ionisation_energies": [1.4e-13, 1.5e-13]}}, "on_G₀W₀'s_levels": {"G₀W₀_levels_[binding_eV,kinetic_eV,electrons,make-up]": [[10.6, 33.4, 4, "97% Cl 3p"], [10.6, 44.0, 2, "86% Cl 3p"], [10.8, 31.0, 2, "97% C 2p"], [11.0, 23.7, 2, "96% Cl 3p"], [11.6, 29.0, 2, "95% Cl 3p"], [11.6, 48.1, 2, "53% Cl 3p, 21% N 2p"], [11.8, 34.9, 2, "68% C 2p, 27% N 2p"], [13.2, 40.2, 2, "29% Cl 3p, 26% C 2p"], [14.2, 39.0, 2, "61% C 2p, 29% H 1s"], [15.0, 44.5, 2, "59% C 2p, 32% N 2p"], [15.5, 70.3, 2, "42% C 2p"], [16.0, 37.2, 2, "70% C 2p, 24% H 1s"], [17.1, 80.6, 2, "39% C 2p, 29% H 1s"], [17.1, 276.6, 6, "91% Zn 3d"], [17.2, 295.1, 2, "98% Zn 3d"], [17.4, 199.6, 2, "63% Zn 3d"], [17.5, 63.0, 2, "69% C 2p"], [19.0, 36.1, 2, "49% C 2p, 23% H 1s"], [21.7, 43.8, 4, "42% C 2p, 29% C 2s"], [23.5, 16.4, 2, "97% Cl 3s"], [23.7, 18.3, 2, "87% Cl 3s"], [25.4, 45.0, 2, "59% C 2s"], [26.4, 45.4, 2, "55% C 2s, 26% C 2p"], [30.5, 50.2, 2, "39% N 2s, 33% C 2s"], [90.7, 150.3, 6, "100% Zn 3p", "DFT's"], [138.0, 78.7, 2, "100% Zn 3s", "DFT's"], [281.5, 435.4, 10, "99% C 1s", "DFT's"], [394.3, 601.3, 2, "100% N 1s", "DFT's"]], "BEB_cross_section_Å²": {"12 eV": 0.783, "15 eV": 3.37, "20 eV": 7.86, "30 eV": 14.6, "50 eV": 20.4, "70 eV": 21.8, "100 eV": 21.5, "200 eV": 17.6, "500 eV": 10.7, "1000 eV": 6.67}, "its_peak": {"eV": 78, "Å²": 21.9}, "BEB_rate_coefficient_for_Maxwellian_electrons_m³_per_s": {"kT = 2 eV": 4.9e-16, "kT = 3 eV": 4.3e-15, "kT = 5 eV": 2.8e-14, "kT = 10 eV": 1.5e-13}, "agreement": "Its first level, at 10.59 eV, is 1% above ωB97M-V's vertical ionisation energy without its spin–orbit shift. Its peak is 9% above that on Hartree–Fock's levels, and its rate at kT = 3 eV is 8% above theirs."}, "in_ωB97M-V": {"dipole_moment_D": 8.4, "mean_polarisability_Å³": 17.2}, "atoms_in_ωB97X-D3(BJ)_Å": "Zn 0.000 0.000 0.000; Cl -0.799 -1.237 1.570; Cl 1.635 0.250 -1.377; C -2.447 1.642 0.422; C -3.366 2.669 0.243; C -3.109 3.635 -0.730; C -1.940 3.542 -1.487; C -1.072 2.483 -1.246; N -1.328 1.558 -0.311; H -2.586 0.853 1.167; H -4.267 2.706 0.858; H -3.814 4.454 -0.898; H -1.700 4.278 -2.257; H -0.140 2.350 -1.802", "notes_on_the_results": {"doubts": ["In PBE0-D3(BJ) and r²SCAN-D4, ZnCl2(py)⁺ at the neutral's structure slid away from the electronic state that it started in."]}, "run_times": ["ωB97X-D3(BJ) relaxations of a neutral species, with its vibrations, and its single points in four functionals and with spin–orbit coupling, and its ions at that structure, its Hartree–Fock orbitals and its dipole in small fields, in PySCF (14 atoms): 1,259 s on 8 vCPUs (AMD EPYC).", "ωB97X-D3(BJ) single points of a neutral and its cation, with the neutral's Hartree–Fock orbitals and G0W0 levels, in PySCF (14 atoms): 235 s on 8 vCPUs (Intel Xeon)."]}